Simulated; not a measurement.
{"formula": "Li2UNpN4", "space_group": "I-4m2", "property": "magnetic ground state among collinear orders", "method": {"name": "r²SCAN", "program": "dft", "known_error": "On compounds of Ce, Yb and the actinides in our tests, it told rightly whether a magnet has a net moment or is an antiferromagnet in 29 of 41, and gave moments to 30 of 43 that have no magnetic order."}, "notes": ["The moments are spins alone, and a site's is that within a sphere whose radius is about 0.4 of its atom's shortest bond.", "A label such as N1 counts that element's sites, in the structure's order.", "A partly filled 5f shell has several states in r²SCAN, and a calculation can end in one that is up to 0.1 eV per atom above the lowest, with another gap and another ranking of the magnetic orders. In our tests against measurement, r²SCAN bound U₂N₃ too strongly, by 0.12 to 0.15 eV per atom, though it had UN's formation energy right.", "The moments on neptunium are the spins alone, without the orbital moment, which opposes the spin and is usually as large or larger. The real moments on neptunium, and their order, may be quite different, or they may vanish."], "caution": "Some of these results are doubtful; see the notes after them.", "structure": {"cell": {"a": 4.348, "c": 11.269}, "sites": [["Li", "2a", 0, 0, 0], ["Li", "2c", 0, 0.5, 0.25], ["U", "2b", 0, 0, 0.5], ["Np", "2d", 0, 0.5, 0.75], ["N", "4e", 0, 0, 0.3048], ["N", "4f", 0, 0.5, 0.532]], "relaxed_in": "r²SCAN", "starting_structure": "a calculated one from the Alexandria database"}, "values": {"magnetic_order": "ferromagnetic", "kind_of_order_is_decided_in_this_method": true, "net_moment_μB_per_formula_unit": 3.0, "magnetisation_T": 0.33, "site_moments_μB": {"U": 0.13, "Np": 2.51, "N1": -0.07}, "list_of_orders": [{"order": "parallel spins", "energy_meV_per_magnetic_atom": 0}, {"order": "spins opposed in none of the Np–Np pairs at 4.35 Å and all at 6.42 Å", "energy_meV_per_magnetic_atom": 4.4}, {"order": "spins opposed in 1/4 of the Np–Np pairs at 4.35 Å and 1/4 at 6.42 Å", "energy_meV_per_magnetic_atom": 9.1}, {"order": "spins opposed in half of the Np–Np pairs at 4.35 Å and half at 6.42 Å", "energy_meV_per_magnetic_atom": 19.1}, {"order": "spins opposed in all of the Np–Np pairs at 4.35 Å and half at 6.42 Å", "energy_meV_per_magnetic_atom": 34}]}, "ground_state": {"method": "r²SCAN", "program": "dft", "energy_above_hull_meV_per_atom": null}, "notes_on_the_results": {"notes": ["By their coarse meshes of k-points, the list's energies can be several meV off.", "The pairs that N bridges at over 140° are Np–N–Np at 4.35 Å (148°).", "This is the lowest state found from six collinear starts. The list's distances and energies, per Np, are from rougher runs with fewer k-points, on the structure relaxed from parallel spins. With the full k-points, and relaxed only where that promised a gain, the best other state lies 4.3 meV per Np higher. The list leaves out the state without moments, which lies at +1612.", "r²SCAN puts the filled 5f levels of neptunium too high and the empty ones too low, so the real gap may be much wider than r²SCAN's. Spin–orbit coupling, which is left out, splits the 5f bands of uranium and neptunium, and may change the band gap markedly.", "The gap can differ in other magnetic orders that lie close in energy.", "The f electrons can settle in several states here, and a plain start needn't reach the lowest. So after a first relaxation and search of the magnetic orders, the DFT code searched for it, on coarse settings and with no symmetry imposed. The r²SCAN structure and order were then found again, starting from that search's orbitals. A lower state may still exist, as in a larger cell. The starts and orders that this record tells of are the second search's. Each search of the orbitals was also tried with a negligible U, of 10⁻⁶ eV, which can change where it ends. The crystal isn't compared with competing phases, since their orbitals weren't searched in that way. The ground state wasn't run with spin–orbit coupling."]}}